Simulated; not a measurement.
{"formula": "K2CoF4", "space_group": "C2/m", "property": "dielectric response", "method": {"name": "r²SCAN+U (U = 2.3 eV on Co) finite displacements for the vibrations and the Born charges, by forces and Berry phases, and HSE06 perturbation theory for the electronic permittivity, at 0 K, in its magnetic order", "program": "dft", "known_error": "In our tests of this method on magnetic insulators in which HSE06 gave a value, most of them with a U, the electronic permittivity was typically 5% from the measured one (12 crystals, whose mean errors reached 10%), and the static one typically 7% (15, many measured at room temperature, whose mean errors reached 21%)."}, "notes": ["Perturbation theory here doesn't take r²SCAN with spin, so the electronic permittivity is HSE06's, on the same structure.", "The indices and the reflectance, at normal incidence, hold well below the gap and above the vibrations, and the polarisability is by Clausius and Mossotti's relation. A single permittivity is a mean over directions, and the single index and the reflectance follow from the mean electronic permittivity. The principal indices are listed lowest first, and the birefringence is their spread.", "Tensors have x along a and y in the plane of a and b, and a Born tensor is that of the atom at its site's listed position, with a row for each direction of the field. An element's sites are numbered in the structure's order.", "The listed frequencies are harmonic, at Γ and transverse, with each degenerate set given once. Stability away from Γ wasn't calculated.", "The remaining notes are on the crystal's structure and ground state.", "In our tests on five chlorides and bromides, the gap in r²SCAN with a U was up to 1.5 eV too narrow. We have tested no fluoride, whose gap may be several eV too narrow.", "r²SCAN+U can choose the wrong magnetic order, or give one to a crystal that really has none.", "With a U, an order of the d orbitals can distort a crystal far more than it really does."], "structure": {"cell": {"a": 5.738, "b": 5.749, "c": 7.132, "beta": 113.69}, "sites": [["K", "4i", 0.3528, 0, 0.7103], ["Co", "2a", 0, 0, 0], ["F", "4e", 0.25, 0.25, 0], ["F", "4i", 0.1527, 0, 0.3111]], "relaxed_in": "r²SCAN+U (U = 2.3 eV on Co)", "starting_structure": "a calculated one from the Materials Project"}, "values": {"static_permittivity": 6.72, "electronic_permittivity": 2.07, "ionic_permittivity": 4.64, "refractive_index": 1.44, "principal_refractive_indices": [1.433, 1.443, 1.443], "birefringence": 0.01, "reflectance_below_the_gap": 0.033, "electronic_polarisability_Å3_per_formula_unit": 6.78, "static_permittivity_tensor": [[7.96, 0, 0.13], [0, 7.28, 0], [0.13, 0, 4.92]], "electronic_permittivity_tensor": [[2.08, 0, 0], [0, 2.08, 0], [0, 0, 2.05]], "born_charges_e": [{"site": "K", "mean": 1.17, "tensor": [[1.15, 0, 0], [0, 1.15, 0], [0, 0, 1.21]]}, {"site": "Co", "mean": 2.12, "tensor": [[2.23, 0, 0.04], [0, 2.14, 0], [0.03, 0, 2.0]]}, {"site": "F1", "mean": -1.12, "tensor": [[-1.3, -0.45, -0.01], [-0.44, -1.3, 0.02], [-0.02, 0.01, -0.76]]}, {"site": "F2", "mean": -1.11, "tensor": [[-0.96, 0, 0], [0, -0.92, 0], [0.01, 0, -1.45]]}], "infrared_active_frequencies_cm-1": [117, 119, 154, 167, 169, 192, 214, 227, 266, 369, 449, 456], "permittivity_that_each_adds": [1.18, 1.35, 0.02, 0.0, 0.53, 0.06, 0.45, 0.34, 0.1, 0.31, 0.14, 0.14], "other_optical_frequencies_cm-1": [105, 108, 149, 149, 183, 367], "highest_polar_longitudinal_frequency_cm-1": 513}, "ground_state": {"method": "r²SCAN+U", "program": "dft", "energy_above_hull_meV_per_atom": 0, "magnetic_order": "antiferromagnetic"}, "notes_on_the_results": {"notes": ["Of the 4.64 that the ions add to the mean permittivity, 1.35 comes from the vibration at 119 cm⁻¹ (kinetic energy 53% K and 39% F), 1.18 from that at 117 cm⁻¹ (60% K, 26% F and 14% Co) and 0.53 from that at 169 cm⁻¹ (62% K, 21% F and 17% Co). The polar vibrations' mean frequency, weighted by what each adds and taken over inverse squares, is 144 cm⁻¹.", "The lowest optical vibration's kinetic energy is 99% K, and the highest one's 82% F and 18% Co.", "The structure's symmetry forbids piezoelectricity.", "For comparison, the crystal was relaxed again and calculated wholly in PBEsol, with a U of 3.32 eV on Co. Its volume there is 0.4% smaller, and its space group is Cccm. Its gap on the k-mesh is then 3.28 eV. That gives a mean electronic permittivity of 2.29 and a static one of 8.02, with the lowest vibration at 56 cm⁻¹. That relaxation, and any run in PBEsol with phonons or Berry phases, count in this record's times, but not in its values.", "The remaining notes are on the crystal's structure and ground state.", "The crystal's structure is within 0.1 Å of space group I4/mmm.", "The crystal's relaxation began in space group I4/mmm with 7 atoms in the primitive cell, and didn't keep that symmetry."]}, "run_times": {"this_property": ["r²SCAN+U finite-difference Γ-point phonons with their ground state (14 atoms, 48 k-points, spin-polarised): 2.6 min on 16 vCPUs (AMD EPYC).", "r²SCAN+U single point with Berry-phase polarisation, 6 runs (14 atoms, 4×4×4 k-mesh, spin-polarised): 22 to 40 s each on 4 vCPUs (AMD EPYC), summing to 3.4 min.", "r²SCAN+U single point with Berry-phase polarisation, 8 runs (14 atoms, 4×4×4 k-mesh, spin-polarised): 14 to 19 s each on 16 vCPUs (AMD EPYC), summing to 2.2 min.", "HSE06 single point (14 atoms, 15 k-points, spin-polarised): 90 s on 16 vCPUs (AMD EPYC).", "HSE06 DFPT permittivity and Born charges with their ground state (14 atoms, 15 k-points, further k-points of its own for the field's response, spin-polarised): 98 s on 16 vCPUs (AMD EPYC).", "PBEsol+U single point, 6 runs (14 atoms, spin-polarised): from 9 s (36 k-points, light settings) to 21 s (48 k-points) on 4 vCPUs (AMD EPYC), summing to 87 s.", "PBEsol+U search for the lowest filling of the orbitals, 3 runs (14 atoms, 15 k-points, spin-polarised, light settings): 9 to 60 s each on 4 vCPUs (AMD EPYC), summing to 2.0 min.", "PBEsol+U relaxation, 3 runs (14 atoms, spin-polarised): from 9 s (48 k-points, 2 steps) to 19 s (192 k-points, 2 steps) on 16 vCPUs (AMD EPYC), summing to 45 s.", "PBEsol+U single point with band energies, 2 runs (14 atoms, 192 k-points, spin-polarised): 26 s (bands at 133 k-points) and 26 s (bands at 51 k-points) on 16 vCPUs (AMD EPYC).", "PBEsol+U DFPT Γ-point phonons, permittivity and Born charges with their ground state (14 atoms, 48 k-points, spin-polarised): 7.1 min on 16 vCPUs (AMD EPYC).", "Together these used 4.9 vCPU-hours."]}}